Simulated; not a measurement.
{"formula": "Dy4PdGa12", "space_group": "Im-3m", "property": "vacancy", "of": {"defect": "Pd vacancy", "charge": 0}, "method": {"name": "r²SCAN supercell, relaxed in a fixed cell", "program": "our DFT code", "known_error": "In 25 pure metals the vacancy's energy was 0.3 eV from the measured one on average and up to 1.1 eV off; no alloy or metallic compound was checked, and of magnetic compounds only two oxides, whose O vacancies were 0.3 and 0.9 eV too high."}, "notes": ["It is in a supercell of 68 atoms that repeats every 12.1 Å.", "The 4f electrons of Dy are held in the core, so their moments are left out, and their number can't change beside a vacancy.", "In the compound the chemical potential of Pd is at most its element's, and wherever it is lower, the vacancy costs less by as much.", "The remaining notes are on the crystal's structure and ground state.", "Dy is calculated as trivalent, with its 4f electrons held in the core, so their moment and levels are left out. Its PAW file is pslibrary's, regenerated with an added f projector that was set by agreement with VASP."], "values": {"formation_energy_with_its_atom_put_in_its_element_eV": 2.49, "the_same_with_no_atom_moved_eV": 3.08, "element_as": "fcc Pd (space group Fm-3m, ferromagnetic in r²SCAN, unlike the real metal; the moments lower that metal by about 10 meV per Pd atom)", "change_of_net_moment_without_4f_moments_muB": 0.0}, "structure": {"cell": {"a": 8.553}, "sites": [["Dy", "8c", 0.25, 0.25, 0.25], ["Pd", "2a", 0, 0, 0], ["Ga", "12d", 0.25, 0, 0.5], ["Ga", "12e", 0.2974, 0, 0]], "relaxed_in": "r²SCAN", "starting_structure": "a calculated one from the Materials Project"}, "ground_state": {"method": "r²SCAN", "program": "our DFT code", "energy_above_hull_meV_per_atom": 0, "magnetic_order_without_4f_moments": "none"}, "notes_on_the_results": {"notes": ["Relaxing moves the nearest atoms: 6 Ga by 0.29 Å inwards. The distances that shorten by 0.4 Å or more, to under 3.6 Å, are 12 Ga–Ga from 3.60 to 3.18 Å.", "A learned potential (PET-OMat) gave DFT its first guess, and found no other low minimum by pushing the atoms around this vacancy."]}, "run_times": {"this_property": ["The learned potential PET-OMat, relaxations of a supercell with a vacancy (67 atoms, 1 defect position): 30 s on 16 vCPUs (AMD EPYC).", "Our DFT code, r²SCAN relaxation in a fixed cell, 2 runs (16 k-points): 17 s (68 atoms, 3 steps) and 20 s (67 atoms, 5 steps) on 16 vCPUs (AMD EPYC).", "Our DFT code, r²SCAN single point, 4 runs (67 atoms): from 14 s (16 k-points) to 34 s (5×5×5 k-mesh) on 16 vCPUs (AMD EPYC), summing to 94 s.", "Our DFT code, r²SCAN single point, 2 runs (17 atoms): 14 s (4×4×4 k-mesh) and 32 s (500 k-points) on 4 vCPUs (AMD EPYC).", "Together these used 46 vCPU-minutes.", "Its runs, timed or not, include those on the perfect crystal, but not any shared ones behind its element's energy."]}}